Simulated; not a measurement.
{"formula": "C6H3KN2O4", "space_group": "Cc", "property": "orbital make-up of the electronic states", "method": {"name": "r²SCAN+rVV10, with Löwdin's projections of the states", "program": "our DFT code", "known_error": "In our tests on 61 crystals, our DFT code and VASP agreed within 0.05 eV on a centre and 1 point on a share nine times in ten, but another choice of orbitals often changes a share by 10 to 60% of itself, and typically moves a centre by 0.1 eV, or by 0.3 for an early metal's d and 0.7 for a metal's p."}, "notes": ["Our DFT code projects the states on free atoms' orbitals, made orthogonal by Löwdin's method, and our own script averages over energy, so counts and shares are approximate.", "A shell's centre is the mean energy of the middle 80% of its filled states, over all its element's atoms, and its marks are the means around their 10% and 90% points. Its count includes its share of the bonds, so a formally empty shell has one too.", "Energies are from the valence-band top, and states are counted down to −12 eV, or −17 for K 3p. A shell may have gaps between its marks, so its centre is a mean and needn't be a level. Weight in a distant band can pull a mark far out, and the centre too.", "The shares of the highest filled and the lowest empty state are means over any states that are degenerate with them. Those within 0.3 eV can differ, since a flatter band nearby can outweigh that state.", "The rest of the states lies in shells that aren't named, such as most elements' outer s, or in no orbital, as between the atoms. Most metals' empty p shells aren't projected on, so their neighbours' counts and shares take in part of that weight.", "The remaining notes are on the crystal's structure and ground state.", "The gap in r²SCAN+rVV10 is typically 20 to 30% too narrow, by our tests."], "caution": "Some of these results are doubtful; see the notes after them.", "values": {"filled_shells": {"K 3p": {"electrons_per_atom": 6.0, "centre_eV": -10.99, "lower_mark_eV": -11.1, "upper_mark_eV": -10.9}, "C 2p": {"electrons_per_atom": 2.3, "centre_eV": -5.21, "lower_mark_eV": -9.6, "upper_mark_eV": -1.3}, "O 2p": {"electrons_per_atom": 4.7, "centre_eV": -3.02, "lower_mark_eV": -7.2, "upper_mark_eV": -0.6}, "N 2p": {"electrons_per_atom": 3.6, "centre_eV": -3.35, "lower_mark_eV": -9.1, "upper_mark_eV": -0.4}, "H 1s": {"electrons_per_atom": 0.6, "centre_eV": -6.29, "lower_mark_eV": -10.5, "upper_mark_eV": -2.3}}, "shares_within_0.3_eV_of_the_valence_band_top_percent": {"N 2p": 42, "O 2p": 36, "C 2p": 11, "the rest": 11}, "shares_within_0.3_eV_of_the_conduction_band_bottom_percent": {"C 2p": 44, "N 2p": 37, "O 2p": 16, "the rest": 4}, "shares_of_the_highest_filled_state_percent": {"N 2p": 39, "O 2p": 38, "C 2p": 13, "the rest": 10}, "shares_of_the_lowest_empty_state_percent": {"C 2p": 43, "N 2p": 38, "O 2p": 16, "the rest": 4}}, "structure": {"cell": {"a": 4.207, "b": 12.348, "c": 13.736, "beta": 91.99}, "sites": [["K", "4a", 0, -0.0004, 0], ["C", "4a", -0.0008, 0.4406, 0.7489], ["C", "4a", 0.0984, 0.2716, 0.1069], ["C", "4a", 0.1803, 0.2838, 0.8161], ["C", "4a", 0.3156, 0.216, 0.1814], ["C", "4a", 0.3964, 0.2276, 0.8904], ["C", "4a", 0.4977, 0.2753, 0.2488], ["O", "4a", 0.0656, 0.2064, 0.4429], ["O", "4a", 0.0902, 0.3714, 0.1021], ["O", "4a", 0.4045, 0.128, 0.8956], ["O", "4a", 0.4308, 0.2942, 0.5544], ["N", "4a", 0.1784, 0.3919, 0.8177], ["N", "4a", 0.3193, 0.1078, 0.1801], ["H", "4a", -0.0001, 0.4718, 0.2488], ["H", "4a", 0.244, 0.2497, 0.4975], ["H", "4a", 0.4973, 0.363, 0.2487]], "relaxed_in": "r²SCAN+rVV10", "starting_structure": "a measured one from the Crystallography Open Database"}, "ground_state": {"method": "r²SCAN+rVV10", "program": "our DFT code", "energy_above_hull_meV_per_atom": 185, "magnetic_order": "none"}, "notes_on_the_results": {"notes": ["What a shell has below the lowest energy that is counted, as in the 2s bands of N, O and F, is left out, so its count can be short. That limit may run through a band here, so the marks and centres of H 1s may depend on it.", "The highest energy at which K 3p holds most of the states is −10.90 eV, and the next band begins 0.80 eV above that."]}, "run_times": {"this_property": ["Our DFT code, r²SCAN+rVV10 single point with density of states (32 atoms, 147 k-points, 784-point k-mesh for the density of states): 1.8 min on 16 vCPUs (AMD EPYC)."]}}